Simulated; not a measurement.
{"formula": "Y4SbAs2Se", "space_group": "P2/m", "property": "electric field gradients and quadrupole couplings", "method": {"name": "r²SCAN+rVV10", "program": "dft", "known_error": "In our tests on 74 crystals, 83 quadrupole couplings of various elements lay typically 10% from the measured ones, and within 25% four times in five, though small ones can be far off."}, "notes": ["The gradients are for atoms at rest. Vzz is the tensor's principal value of largest size. A coupling is the size of eQVzz/h, for the isotope's tabulated quadrupole moment Q (Stone, IAEA, INDC(NDS)-0833, 2021). A site's number counts its element's sites in the structure's order.", "Spin–orbit coupling is left out, which can move the gradients at and beside Sb. In our tests it moved some heavy elements' by next to nothing, and Bi's in Bi₂Se₃ by over half."], "caution": "Some of these results are doubtful; see the notes after them.", "structure": {"cell": {"a": 7.197, "b": 4.153, "c": 7.237, "beta": 109.28}, "sites": [["Y", "2m", 0.2475, 0, 0.736], ["Y", "2n", 0.2579, 0.5, 0.2651], ["Sb", "1a", 0, 0, 0], ["As", "1f", 0, 0.5, 0.5], ["As", "1g", 0.5, 0, 0.5], ["Se", "1e", 0.5, 0.5, 0]], "relaxed_in": "r²SCAN+rVV10", "starting_structure": "a calculated one from the Alexandria database"}, "values": {"sites": {"Y1": {"Vzz_1e21_V_per_m2": -3.74, "asymmetry": 0.11}, "Y2": {"Vzz_1e21_V_per_m2": 3.55, "asymmetry": 0.03}, "Sb": {"Vzz_1e21_V_per_m2": 1.17, "asymmetry": 0.08, "isotope": "121Sb", "quadrupole_coupling_size_MHz": 15.3, "highest_NQR_line_MHz": 4.59}, "As1": {"Vzz_1e21_V_per_m2": 1.01, "asymmetry": 0.26, "Vzz_axis": "at 48° to its shortest bond (to Y)", "isotope": "75As", "quadrupole_coupling_size_MHz": 7.57, "highest_NQR_line_MHz": 3.83}, "As2": {"Vzz_1e21_V_per_m2": -1.06, "asymmetry": 0.67, "Vzz_axis": "at 51° to its shortest bond (to Y)", "isotope": "75As", "quadrupole_coupling_size_MHz": 7.99, "highest_NQR_line_MHz": 4.29}, "Se": {"Vzz_1e21_V_per_m2": -2.17, "asymmetry": 0.23}}}, "ground_state": {"method": "r²SCAN+rVV10", "program": "dft", "energy_above_hull_meV_per_atom": 18, "magnetic_order": "none"}, "notes_on_the_results": {"notes": ["At As2, a coarser mesh of k-points changes the gradient by 8%.", "By Löwdin's projections, As1's p orbital along the axis of Vzz holds 1.36 electrons, and the two across it 1.36 each on average; As2's p orbital along the axis of Vzz holds 1.36 electrons, and the two across it 1.36 each on average. These counts move charge from anions to cations, so they compare only between sites with like neighbours, and to about 0.03 electron. In our tests an imbalance of under 0.2 electron followed the gradient poorly.", "At Y1, Y2, Sb and Se, a coarser mesh of k-points may change the gradient by up to a quarter, or by 0.04 × 10²¹ V/m² where it is small."]}, "run_times": {"this_property": ["r²SCAN+rVV10 single point with electric field gradients, 2 runs (8 atoms): 21 s (972 k-points) and 39 s (1,920 k-points) on 16 vCPUs (AMD EPYC).", "r²SCAN+rVV10 single point (8 atoms, 420 k-points): 17 s on 16 vCPUs (AMD EPYC).", "Together these used 21 vCPU-minutes."]}}